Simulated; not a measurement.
{"material": "amorphous SiO₂/largely crystalline HfO₂ with an oxide layer of La, at 10.9×10¹⁴ cations/cm²", "family": "thinner and thicker dipole layers between amorphous silica and largely crystalline hafnia", "design": {"dopant": "La", "codopant": null, "share": 50, "cations": 12}, "added_cations_1e14_per_cm2": {"La": 10.88}, "method": "Learned potentials made this structure. NEP89 quenched the two films, and PET-MAD relaxed them, and then, with every mass set to 25 u, melted the middle of the stack at 5000 K, held it at 3200 K for 4.5 ps, cooled it to 1400 K in 9 ps and then to 100 K, and relaxed it. r²SCAN at 500 eV (PAW, Γ point, dipole correction) then relaxed it for up to 12 steps, towards 0.12 eV/Å. Atoms tagged 0 stayed where the potentials put them, and those tagged 2 moved as one body. The undoped stacks' and crystalline oxides' values were calculated beforehand in the DFT code, with the same PAW files. A threshold shift is the vacuum step of a blank, which is the same stack with a layer of HfO₂, less this stack's. The blank's layer has as many cations as this one. What HSE06 adds to the blank is taken from a blank with eight. No cell was tested for whether bonds still join the silica to the hafnia.", "check_against_measurements": "At this dose the method failed its check. With La, Al and Y, mean shifts from the blank were 0.37 V off, where predicting no shift gives 0.29, though the three came out in the measured order. From the stack with no layer, which wasn't the check's zero, they were 0.20 V off. The measured values were interpolated or scaled from other doses, and the other elements and quantities are unchecked at this one. Measured with La alone, in other stacks: −55 mV for each 10¹⁴/cm² (Suarez-Segovia et al., IEEE Electron Device Letters), and −0.35 V from a cap of unknown dose (Sato et al., VLSI Symposium 2008).", "limits": "There is no silicon channel, gate metal or fixed charge, and the layer was put at the interface by hand. The potentials have no explicit long-range electrostatics. PET-MAD's energies favour large dipoles more than r²SCAN's do, so it probably exaggerates differences between layers. The slab's free faces can set its gap. The melt's height is fixed by an assumed volume for each oxide, which the added thickness mostly repeats.", "note": "This is one small glass. Its step scatters from glass to glass by 0.6 to 1.2 V, depending on the layer, so only the mean of many is a prediction. A state's shares are as the DFT code divides it among the atoms, and another division would give other shares.", "zero_of_the_shifts": "The blank only adds HfO₂ to HfO₂, which should shift nothing, yet its vacuum step lies 0.41 ± 0.05 V from that of the stack with no layer, for an unknown cause. So the zero of these shifts is unsure by about that much, and those from the blank were mostly more negative than the measured ones.", "threshold_shift_of_all_cells_V": {"mean": -0.911, "standard_error": 0.063, "cells": 128, "mean_from_the_stack_with_no_layer": -0.501}, "r2SCAN": {"vacuum_step_hafnia_less_silica_eV": 0.15, "slab_gap_eV": 3.603, "highest_filled_state_shares": {"O": 0.93, "Si": 0.0, "Hf": 0.02, "La": 0.05}, "lowest_empty_state_shares": {"O": 0.16, "Si": 0.03, "Hf": 0.0, "La": 0.81}, "threshold_shift_V": -1.503, "largest_force_left_eV_per_angstrom": 0.091, "dopants": {"La": {"effective_coordination_number": 5.25, "oxygen_bond_angstrom": 2.41, "share_of_its_oxygens_on_Si": 0.49, "share_of_its_oxygens_on_Hf": 0.47}}, "Si_O_Si_bridges": 41, "oxygens_on_one_Si": 15, "O_O_bonds": 0}, "structure_from_the_learned_potentials": {"cell_angstrom": [10.5, 10.5, 31.0], "elements": "O O O O Si Si O Si Si Si Si O O Si O O O O Si O O O Si O O O Si Si O Si Si Si Si O O O O Si O O O Si O Si O O O O Si O O O O O O Si Si O Si O O O O O Si O O O O Si O O Hf O O O O O O O O O O O O O O Hf O Hf O Hf O O Hf O O O O O Hf Hf O Hf O O O O O Hf O Hf Hf Hf O Hf O Hf O Hf O O O O O O Hf Hf Hf O Hf O O O Hf Hf Hf O O O O Hf Hf O La La O O O La O O La O La O O O O La O La O La La La O O O O La O O La", "tags": "111001101011111101001001001001000101011101111011100000110100111010100101112111121122211222112212121121212222222112221212121211122212112121121112111111111111111111111111111111", "positions_angstrom": [[3.479, 8.744, 12.232], [1.424, 8.41, 11.34], [7.954, 2.643, 12.75], [1.158, 9.436, 7.277], [10.282, 9.322, 8.083], [7.05, 6.251, 12.602], [1.27, 0.851, 15.81], [3.871, 9.848, 6.591], [2.302, 9.785, 11.786], [7.702, 5.45, 6.543], [3.976, 0.142, 9.455], [3.74, 6.944, 10.456], [1.748, 0.35, 12.835], [2.611, 7.209, 11.58], [7.735, 9.608, 10.453], [2.616, 4.329, 14.587], [6.388, 6.367, 6.343], [3.295, 10.348, 17.441], [8.786, 3.986, 8.936], [4.925, 8.612, 6.421], [1.938, 3.487, 11.024], [4.45, 1.598, 8.912], [5.206, 7.167, 7.104], [9.635, 9.46, 12.182], [5.641, 7.363, 8.669], [8.546, 9.056, 5.503], [9.209, 10.181, 10.834], [4.771, 2.083, 7.399], [7.656, 3.997, 5.808], [2.903, 5.923, 14.533], [1.164, 9.407, 5.665], [3.706, 4.853, 7.999], [9.131, 0.048, 5.906], [4.852, 4.968, 9.197], [3.899, 6.18, 7.064], [7.981, 3.564, 10.254], [9.299, 10.493, 7.536], [7.925, 2.257, 11.189], [6.814, 7.409, 13.693], [1.113, 8.419, 17.313], [9.624, 7.906, 7.622], [1.401, 4.623, 10.061], [6.576, 4.861, 13.254], [1.258, 8.187, 15.716], [5.184, 9.862, 10.164], [0.422, 7.996, 5.257], [2.762, 0.224, 10.524], [6.238, 6.436, 11.144], [5.169, 6.419, 9.922], [3.931, 3.467, 7.167], [6.352, 2.299, 7.267], [4.395, 0.877, 6.356], [0.125, 0.099, 5.2], [2.744, 9.601, 5.406], [1.37, 6.073, 10.897], [2.739, 0.13, 15.952], [9.46, 7.758, 5.987], [10.228, 9.519, 9.68], [7.792, 2.586, 6.613], [8.871, 6.288, 5.767], [7.52, 1.927, 18.199], [9.249, 1.301, 10.925], [8.623, 6.194, 12.244], [8.246, 1.367, 5.624], [6.384, 10.309, 11.142], [8.867, 2.793, 7.825], [6.185, 10.05, 12.683], [2.251, 5.004, 8.698], [7.91, 5.144, 8.148], [6.702, 3.303, 13.652], [3.472, 9.816, 8.179], [10.258, 4.572, 9.485], [9.676, 4.21, 21.671], [9.139, 6.367, 16.917], [1.459, 9.459, 25.798], [9.743, 3.172, 16.929], [3.105, 4.241, 20.228], [0.756, 7.816, 20.075], [5.671, 5.771, 21.722], [6.701, 5.961, 25.8], [3.713, 9.464, 21.792], [5.734, 2.528, 22.01], [1.773, 7.709, 23.981], [9.516, 9.464, 25.748], [9.513, 5.968, 25.755], [3.489, 1.333, 19.976], [0.408, 5.981, 21.866], [5.554, 0.712, 25.369], [4.304, 4.219, 23.788], [8.146, 5.965, 24.279], [6.047, 0.57, 20.434], [4.526, 4.128, 21.684], [4.303, 0.712, 23.783], [7.029, 4.214, 23.985], [4.432, 7.517, 21.591], [7.028, 0.713, 23.984], [5.611, 3.699, 19.799], [4.259, 5.971, 25.746], [8.743, 7.316, 19.984], [6.566, 6.043, 18.378], [5.557, 4.213, 25.372], [7.173, 2.329, 20.406], [7.027, 7.713, 23.987], [4.033, 3.312, 18.452], [1.776, 0.712, 23.981], [9.556, 0.713, 23.794], [9.515, 2.463, 25.75], [6.702, 9.463, 25.801], [1.774, 4.215, 23.975], [2.891, 9.461, 24.265], [4.26, 9.464, 25.738], [9.957, 0.634, 21.716], [4.511, 0.91, 21.657], [0.311, 0.711, 25.376], [9.555, 4.215, 23.796], [5.553, 7.712, 25.373], [0.542, 4.149, 20.161], [0.312, 4.212, 25.376], [8.466, 0.182, 15.622], [0.309, 7.71, 25.379], [0.561, 9.496, 21.96], [1.458, 5.958, 25.799], [8.739, 0.892, 20.122], [1.458, 2.465, 25.792], [8.368, 5.926, 22.134], [3.11, 2.48, 22.159], [7.158, 5.994, 20.354], [2.894, 5.963, 24.267], [8.143, 9.463, 24.277], [4.261, 2.464, 25.737], [10.097, 7.385, 18.333], [6.702, 2.463, 25.796], [1.056, 5.939, 18.408], [0.408, 2.424, 21.966], [8.146, 2.463, 24.275], [1.752, 5.906, 20.335], [2.893, 2.464, 24.262], [5.218, 2.766, 17.044], [8.236, 4.214, 20.076], [9.556, 7.71, 23.795], [3.125, 5.978, 22.119], [9.936, 7.822, 21.731], [1.766, 2.522, 20.423], [4.303, 7.711, 23.785], [9.753, 1.079, 17.793], [1.196, 4.34, 16.823], [2.066, 2.747, 18.27], [6.622, 1.404, 10.824], [7.17, 3.058, 15.161], [3.105, 2.531, 13.066], [2.839, 6.409, 12.974], [1.607, 6.608, 15.353], [8.168, 8.233, 15.717], [9.023, 9.113, 17.924], [9.819, 7.192, 10.812], [2.565, 9.07, 15.269], [8.372, 2.516, 22.113], [5.285, 2.632, 13.279], [10.452, 8.675, 14.906], [7.646, 4.103, 17.277], [8.468, 9.394, 22.027], [10.113, 0.392, 14.1], [3.892, 0.74, 14.964], [6.135, 1.018, 16.128], [2.337, 9.628, 19.488], [4.633, 6.99, 17.611], [3.609, 5.012, 17.578], [3.387, 7.307, 19.838], [5.988, 8.884, 16.288], [6.017, 7.851, 20.416], [7.48, 9.446, 19.707], [4.211, 6.576, 15.208], [0.762, 0.808, 19.893], [4.886, 8.721, 14.134]]}, "structure_after_r2SCAN": {"cell_angstrom": [10.5, 10.5, 31.0], "elements": "O O O O Si Si O Si Si Si Si O O Si O O O O Si O O O Si O O O Si Si O Si Si Si Si O O O O Si O O O Si O Si O O O O Si O O O O O O Si Si O Si O O O O O Si O O O O Si O O Hf O O O O O O O O O O O O O O Hf O Hf O Hf O O Hf O O O O O Hf Hf O Hf O O O O O Hf O Hf Hf Hf O Hf O Hf O Hf O O O O O O Hf Hf Hf O Hf O O O Hf Hf Hf O O O O Hf Hf O La La O O O La O O La O La O O O O La O La O La La La O O O O La O O La", "tags": "111001101011111101001001001001000101011101111011100000110100111010100101112111121122211222112212121121212222222112221212121211122212112121121112111111111111111111111111111111", "positions_angstrom": [[3.36, 8.781, 12.113], [1.331, 8.395, 11.208], [7.841, 2.557, 12.72], [1.158, 9.436, 7.277], [10.282, 9.322, 8.083], [6.898, 6.082, 12.559], [1.036, 0.693, 15.633], [3.871, 9.848, 6.591], [2.157, 9.788, 11.676], [7.702, 5.45, 6.543], [3.945, 0.154, 9.457], [3.69, 6.926, 10.403], [1.507, 0.317, 12.693], [2.534, 7.225, 11.494], [7.662, 9.556, 10.341], [2.398, 4.223, 14.357], [6.388, 6.367, 6.343], [2.958, 10.076, 17.302], [8.786, 3.986, 8.936], [4.925, 8.612, 6.421], [1.864, 3.461, 10.972], [4.45, 1.598, 8.912], [5.206, 7.167, 7.104], [9.484, 9.321, 12.105], [5.641, 7.363, 8.669], [8.546, 9.056, 5.503], [9.122, 10.111, 10.773], [4.771, 2.083, 7.399], [7.656, 3.997, 5.808], [2.675, 5.814, 14.414], [1.164, 9.407, 5.665], [3.706, 4.853, 7.999], [9.131, 0.048, 5.906], [4.85, 4.958, 9.183], [3.899, 6.18, 7.064], [7.972, 3.5, 10.228], [9.299, 10.493, 7.536], [7.868, 2.186, 11.157], [6.572, 7.167, 13.688], [0.763, 8.175, 17.144], [9.624, 7.906, 7.622], [1.362, 4.626, 10.033], [6.278, 4.66, 12.982], [0.942, 7.995, 15.546], [5.102, 9.827, 10.176], [0.422, 7.996, 5.257], [2.686, 0.27, 10.468], [6.227, 6.44, 11.075], [5.132, 6.418, 9.898], [3.931, 3.467, 7.167], [6.352, 2.299, 7.267], [4.395, 0.877, 6.356], [0.125, 0.099, 5.2], [2.744, 9.601, 5.406], [1.312, 6.066, 10.865], [2.466, -0.093, 15.806], [9.46, 7.758, 5.987], [10.198, 9.506, 9.667], [7.792, 2.586, 6.613], [8.871, 6.288, 5.767], [7.127, 1.725, 18.013], [9.194, 1.223, 10.933], [8.497, 6.016, 12.304], [8.246, 1.367, 5.624], [6.338, 10.221, 11.131], [8.867, 2.793, 7.825], [6.188, 9.869, 12.658], [2.251, 5.004, 8.698], [7.91, 5.144, 8.148], [6.489, 3.149, 13.525], [3.472, 9.816, 8.179], [10.237, 4.572, 9.461], [9.257, 3.964, 21.493], [8.77, 6.192, 16.732], [1.018, 9.214, 25.612], [9.42, 2.989, 16.76], [2.685, 4.011, 20.065], [0.349, 7.578, 19.921], [5.238, 5.543, 21.554], [6.261, 5.716, 25.615], [3.296, 9.226, 21.591], [5.314, 2.285, 21.832], [1.333, 7.464, 23.796], [9.076, 9.219, 25.563], [9.073, 5.723, 25.57], [3.071, 1.093, 19.804], [-0.03, 5.74, 21.695], [5.114, 0.466, 25.184], [3.863, 3.974, 23.602], [7.705, 5.72, 24.093], [5.626, 0.34, 20.236], [4.106, 3.889, 21.513], [3.863, 0.466, 23.597], [6.589, 3.968, 23.8], [4.003, 7.275, 21.413], [6.588, 0.468, 23.799], [5.196, 3.48, 19.637], [3.819, 5.726, 25.56], [8.332, 7.079, 19.803], [6.203, 5.814, 18.219], [5.117, 3.968, 25.187], [6.747, 2.098, 20.228], [6.587, 7.468, 23.802], [3.633, 3.116, 18.276], [1.336, 0.466, 23.795], [9.115, 0.468, 23.609], [9.075, 2.218, 25.564], [6.262, 9.218, 25.615], [1.334, 3.97, 23.79], [2.451, 9.216, 24.079], [3.82, 9.219, 25.552], [9.53, 0.4, 21.539], [4.093, 0.672, 21.47], [-0.129, 0.466, 25.19], [9.114, 3.97, 23.61], [5.113, 7.467, 25.188], [0.125, 3.905, 19.999], [-0.129, 3.967, 25.191], [8.226, 0.066, 15.505], [-0.132, 7.465, 25.194], [0.132, 9.263, 21.796], [1.017, 5.713, 25.614], [8.313, 0.666, 19.943], [1.018, 2.22, 25.606], [7.934, 5.688, 21.956], [2.689, 2.24, 21.977], [6.743, 5.766, 20.212], [2.454, 5.718, 24.082], [7.703, 9.218, 24.091], [3.82, 2.219, 25.551], [9.717, 7.169, 18.184], [6.262, 2.218, 25.611], [0.62, 5.688, 18.25], [-0.012, 2.184, 21.796], [7.705, 2.218, 24.09], [1.325, 5.663, 20.176], [2.452, 2.219, 24.077], [4.788, 2.568, 16.854], [7.823, 3.985, 19.897], [9.116, 7.465, 23.609], [2.691, 5.746, 21.939], [9.51, 7.588, 21.559], [1.355, 2.288, 20.254], [3.863, 7.466, 23.599], [9.392, 0.906, 17.672], [0.849, 4.154, 16.623], [1.67, 2.543, 18.087], [6.578, 1.319, 10.79], [6.877, 3.005, 15.058], [2.936, 2.39, 12.966], [2.774, 6.468, 12.912], [1.306, 6.428, 15.147], [7.895, 8.101, 15.587], [8.695, 8.925, 17.789], [9.691, 7.139, 10.951], [2.251, 8.871, 15.094], [7.943, 2.273, 21.929], [5.143, 2.351, 13.155], [10.158, 8.507, 14.722], [7.348, 3.974, 17.161], [8.035, 9.15, 21.831], [9.859, 0.308, 14.007], [3.651, 0.476, 14.833], [5.873, 0.892, 15.981], [1.924, 9.394, 19.33], [4.288, 6.816, 17.549], [3.216, 4.835, 17.45], [2.957, 7.073, 19.673], [5.722, 8.777, 16.191], [5.569, 7.604, 20.191], [7.06, 9.215, 19.513], [3.95, 6.426, 15.176], [0.352, 0.572, 19.732], [4.652, 8.538, 14.075]]}, "run_times": ["melt and quench of 2 cells with the learned potential PET-MAD, 64 runs (174 atoms): 2,395 to 6,739 s each on 4 vCPUs (AMD EPYC, Intel Xeon).", "r²SCAN relaxation, 128 runs (174 atoms): 139 to 1,175 s each on 16 vCPUs (AMD EPYC, Intel Xeon).", "HSE06 single point, 4 runs (174 atoms): 492 to 1,382 s each on 16 vCPUs (AMD EPYC, Intel Xeon)."]}